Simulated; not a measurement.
{"formula": "Sc5Rh2", "space_group": "Ibam", "property": "magnetic ground state among collinear orders", "method": {"name": "r²SCAN", "program": "dft", "known_error": "On metals with no moment on V to Ni or in an f shell in our tests, it told rightly whether a magnet has a net moment or is an antiferromagnet in 4 of 7, gave moments to 7 of 18 that have no magnetic order, and made weak magnets' moments several times too large. Its competing phases and elements may have used any of our builds. Put on one zero, their energies agreed within 0.13 meV per atom in nine of ten, but about one magnetic run in fifty ended in another state."}, "notes": ["The moments are spins alone, and a site's is that within a sphere whose radius is about 0.4 of its atom's shortest bond.", "A label such as Sc1 counts that element's sites, in the structure's order.", "The polarisation is averaged over about 0.1 eV."], "caution": "Some of these results are doubtful; see the notes after them.", "structure": {"cell": {"a": 6.485, "b": 13.886, "c": 6.262}, "sites": [["Sc", "4a", 0, 0, 0.25], ["Sc", "8g", 0, 0.2265, 0.25], ["Sc", "8j", 0.1395, 0.4104, 0], ["Rh", "8j", 0.2436, 0.6272, 0]], "relaxed_in": "r²SCAN", "starting_structure": "a calculated one from the Alexandria database"}, "values": {"magnetic_order": "ferromagnetic", "kind_of_order_is_decided_in_this_method": false, "net_moment_μB_per_formula_unit": 0.53, "magnetisation_T": 0.044, "site_moments_μB": {"Sc1": 0.05, "Sc3": 0.07}, "spin_polarisation_at_fermi_level_percent": 14, "list_of_orders": [{"order": "parallel spins", "energy_meV_per_magnetic_atom": 0}, {"order": "no moments", "energy_meV_per_magnetic_atom": 0.8}]}, "ground_state": {"method": "r²SCAN", "program": "dft", "energy_above_hull_meV_per_atom": 47}, "notes_on_the_results": {"notes": ["By their coarse meshes of k-points, the list's energies can be several meV off.", "Another structure of this formula, one from Alexandria in space group C2/c, lies 28 meV per atom below the crystal.", "The magnetic order is undecided, since the lowest states are too close to rank with confidence. One of them has no moments, and the values are for another. DFT often gives a metal weak moments that the real one lacks, so this one's may not be real.", "This is the lowest state found from 11 collinear starts. The list's distances and energies, per magnetic atom, are from rougher runs with fewer k-points, on the structure relaxed from parallel spins. With the full k-points, and relaxed only where that promised a gain, the best other state lies 0.9 meV per magnetic atom higher. The atoms that count as magnetic here are 3/5 of the Sc."]}}